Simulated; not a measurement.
{"formula": "FeSi2", "space_group": "Cmce", "property": "the elastic constants, and the bulk, shear and Young's moduli, in a hybrid", "method": {"name": "small strains in a hybrid, starting from the crystal as relaxed in r²SCAN0", "program": "dft", "run_in": "r²SCAN0", "as_run": ["The DFT code strained the relaxed crystal in r²SCAN0. Its stresses aren't corrected for its coarse k-mesh, since we make no such correction for a magnetic insulator."], "in_general": "The crystal is strained slightly along each independent direction, in the hybrid that relaxed it and its own magnetic order. Each cell's atoms are relaxed on a coarse k-mesh, and r²SCAN's change of stress on a fine one corrects for that, except in a magnetic or correlated insulator, or where a strain nearly closes r²SCAN's gap. The moduli are Hill's means at 0 K. The DFT code relaxes the crystal and each strained cell's atoms, and gives the stresses. Our own scripts combine them and fit the constants."}, "notes": ["The DFT code strained the relaxed crystal in r²SCAN0. Its stresses aren't corrected for its coarse k-mesh, since we make no such correction for a magnetic insulator."], "values": {"bulk_modulus_in_GPa": 130, "shear_modulus_in_GPa": 142, "Young's_modulus_in_GPa": 313}, "structure": {"cell": {"a": 9.853, "b": 7.705, "c": 7.783}, "sites": [["Fe", "8d", 0.2167, 0, 0], ["Fe", "8f", 0, 0.1925, 0.1865], ["Si", "16g", 0.1268, 0.0449, 0.7275], ["Si", "16g", 0.128, 0.2264, 0.4504]], "relaxed_in": "r²SCAN0", "starting_structure": "a measured one from the Crystallography Open Database"}, "notes_on_the_results": {"notes": ["Elastic constants in GPa (atoms relaxed under strains of about 1%, x along a and y in the plane of a and b): C₁₁ = 301, C₁₂ = 31.6, C₁₃ = 22.3, C₂₂ = 336, C₂₃ = 43.5, C₃₃ = 341, C₄₄ = 141, C₅₅ = 138, C₆₆ = 141.", "A polycrystal, by Hill's mean: bulk modulus 130 GPa, shear modulus 142 GPa, Young's modulus 313 GPa, Poisson's ratio 0.10."]}, "run_times": {"this_calculation": ["r²SCAN0 relaxation in a fixed cell for the elastic constants, 7 runs (24 atoms, 32 k-points, spin-polarised): from 2.2 min (2 steps) to 4.4 min (4 steps) on 16 vCPUs (AMD EPYC), summing to 25 min."]}}